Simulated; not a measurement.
{"formula": "Cs3ScNp2Te6", "space_group": "C2/m", "property": "refractive index and optical absorption", "method": {"name": "r²SCAN+rVV10 by independent particles, moved to HSE06's gap, without excitons, local fields, phonons or spin–orbit coupling", "program": "dft", "known_error": "In our test on PbTe, whose gap spin–orbit coupling nearly closes, this method falsely made it a solar cell of 28% efficiency."}, "notes": ["In a magnet one shift for all transitions is crude, and those within an ion's own shell, which colour many such crystals, are missing. With Np, spin–orbit coupling could lower the edge by anything from almost nothing to about 1.2 eV, and no value from this spectrum is corrected for that. If p, d or f levels of Np and Te form a band edge, spin–orbit coupling mixes them, which can brighten a weak or forbidden transition, though not one that parity forbids, and can shrink the spread between polarisations. r²SCAN+rVV10 misplaces the f levels of Np, so the transitions from or to them are unreliable.", "Spin–orbit coupling, which is left out, splits a partly filled f shell, and may change the gap and this spectrum markedly.", "The onsets share the error of HSE06's gap. We have no test on such magnets, and in our tests on four magnetic dioxides of actinides HSE06 missed the measured gap by 0.3 eV on average.", "Coordinates of k are in the reciprocal axes of the conventional cell.", "The remaining notes are on the crystal's structure and ground state.", "A partly filled 5f shell has several states in r²SCAN, and a calculation can end in one that is up to 0.1 eV per atom above the lowest, with another gap and another ranking of the magnetic orders.", "The ground state's moments on neptunium are the spins alone, without the orbital moments that spin–orbit coupling brings. The real moments on neptunium, and their order, may be quite different, or they may vanish.", "With moments on an open 5f shell, the gap in r²SCAN+rVV10 was typically one to two thirds of HSE06's in our tests, both without spin–orbit coupling, which may narrow them.", "With spin–orbit coupling a gap in r²SCAN+rVV10 is usually too narrow, so it needn't be nearer the real one than the gap without.", "r²SCAN+rVV10 can choose the wrong magnetic order, or give one to a crystal that really has none."], "caution": "Some of these results are doubtful; see the notes after them.", "values": {"refractive_index_at_long_wavelengths": 2.53, "electronic_permittivity": 6.39, "refractive_index_at_589_nm": 3.12, "refractive_index_at_589_nm_by_polarisation": {"perpendicular to the ab plane": 2.61, "along a": 3.21, "along b": 3.53}, "birefringence_at_long_wavelengths": 0.275, "birefringence_at_589_nm": 0.919, "abbe_number": null, "onset_of_direct_absorption_at_1_per_μm_eV": 1.82, "onset_above_band_gap_eV": 0.52, "onset_of_direct_absorption_at_10_per_μm_eV": 2.11, "direct_absorption_at_589_nm_per_μm": 9.6, "efficiency_of_an_ideal_solar_cell_0.5_μm_thick_by_direct_absorption_percent": 17.6}, "structure": {"cell": {"a": 7.828, "b": 13.594, "c": 9.226, "beta": 106.63}, "sites": [["Cs", "2a", 0, 0, 0], ["Cs", "4g", 0, 0.327, 0], ["Sc", "2d", 0, 0.5, 0.5], ["Np", "4h", 0, 0.1656, 0.5], ["Te", "4i", 0.2477, 0, 0.6929], ["Te", "8j", 0.221, 0.3421, 0.6895]], "relaxed_in": "r²SCAN+rVV10", "starting_structure": "a calculated one from the Alexandria database"}, "ground_state": {"method": "r²SCAN+rVV10", "program": "dft", "energy_above_hull_meV_per_atom": null, "magnetic_order": "ferromagnetic", "kind_of_order_is_decided_in_this_method": false}, "notes_on_the_results": {"notes": ["Spin–orbit coupling takes much of r²SCAN+rVV10's gap, so this spectrum, which lacks it, may be far from the real one.", "Every transition is moved up by 0.82 eV, which makes the least direct gap 1.77 eV, as in HSE06. The band gap in HSE06 is 1.30 eV, and without phonons nothing is absorbed between the two.", "The transition across r²SCAN+rVV10's least direct gap, at the zone-boundary point k = (0, 1, 0), is weak: its Kane energy 2|p|²/m is 0.88 eV, as a mean over polarisations. That is summed over the 2 transitions within about 0.03 eV of the lowest. The first transition at that point whose mean Kane energy is 1 eV or more lies 1.44 eV higher.", "Some polarisation reaches 1 per μm at 1.79 eV, and at 2.12 eV all of them do, a spread of 0.34 eV. The first polarisation lies along b and the last along c, 90° apart.", "Up to 9 eV, the mean ε₂, smoothed by 0.1 eV, has peaks of 3.6 at 2.3 eV, 7.2 at 3.5 eV, 6.2 at 4.4 eV and 7.7 at 7.1 eV.", "Light of 589 nm lies above the direct gap, so the index there is the real part of a complex one, which we haven't tested and which can change fast with the wavelength. The mean index doesn't rise from 656 nm to 486, where it is 3.05 and 2.43, so it has no Abbe number.", "Sunlight (AM1.5G) offers 35.7 mA/cm² above the band gap of 1.30 eV, of which a film 500 nm thick on a mirror, with no reflection at its front, absorbs 19.3 by direct transitions. With only the radiative loss of a perfect absorber with that gap, a film's efficiency would be 17.6%. With so indirect a gap a real film also absorbs with a phonon's help, as silicon does, and could be far more efficient.", "The remaining notes are on the crystal's structure and ground state.", "The magnetic order is undecided, since the states that were compared may fill their orbitals differently.", "The gap depends on the magnetic order: on the k-points of the final runs in r²SCAN+rVV10, an order with opposed spins at +2.3 meV per Np has a gap about 0.3 eV wider than the given order's.", "A run with spin–orbit coupling can settle in several states, so it was started both afresh and from the saved density of a run without the coupling. The start from the density gives the values with the coupling, since it ended 176 meV per Np atom below the fresh start, which had a gap of 0.06 eV. These starts can't rule out a still lower state. Each run that read the density was on the DFT code, and its time includes a repeat of the run that saved it."]}, "run_times": {"this_property": ["HSE06 single point with band energies, 2 runs (12 atoms, 18 k-points, bands at 4 k-points, spin-polarised): 12 to 24 min each on 16 vCPUs (Intel Xeon).", "PBEsol+U single point, 2 runs (12 atoms, 8 k-points, spin-polarised): 26 s to 4.6 min each on 4 vCPUs (Intel Xeon).", "PBEsol+U search for the lowest filling of the orbitals (12 atoms, 8 k-points, spin-polarised, light settings): 3.5 min on 4 vCPUs (Intel Xeon).", "r²SCAN+rVV10 single point with independent-particle optics, 2 runs (12 atoms, 96 k-points, spin-polarised): 14 min (1 k-point for the optics, 51 empty bands) and 38 min (108 empty bands, k·p interpolation between the k-points) on 16 vCPUs (Intel Xeon).", "Together these used 24 vCPU-hours."]}}